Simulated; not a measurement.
{"formula": "BaMn2Se3", "space_group": "Cmcm", "property": "Bader charges", "method": {"name": "r²SCAN+rVV10, with Bader's analysis of the density", "program": "our DFT code", "known_error": "In our tests on over 100 crystals, our DFT code's and VASP's mean charges of an element differed by 0.01 e in the median, and by about 0.3 e at most, in perchlorates, where our DFT code's match a calculation with all the electrons."}, "notes": ["Sites are numbered by element in the order of the structure's list, and are given only where an element's atoms differ by 0.05 e or more.", "A Bader charge is not an oxidation state: in a salt it's usually smaller, and in an alloy it also counts how the atoms share the space.", "Our own script averages the atoms' charges, and gives any maximum of the density on a bond between two like atoms of a non-metal or metalloid to those atoms.", "The remaining notes are on the crystal's structure and ground state.", "Without a U, the gap in r²SCAN+rVV10 of a compound with moments on an open d shell can be several times too narrow.", "r²SCAN+rVV10 can choose the wrong magnetic order, or give one to a crystal that really has none."], "values": {"mean_charges_e": {"Ba": 1.45, "Mn": 1.1, "Se": -1.22}, "charges_of_unlike_sites_e": {"Mn1": 1.17, "Mn2": 1.04}, "mean_basin_volumes_Å3": {"Ba": 26.6, "Mn": 13.0, "Se": 31.9}}, "structure": {"cell": {"a": 4.179, "b": 14.121, "c": 10.056}, "sites": [["Ba", "4c", 0, 0.2489, 0.25], ["Mn", "4a", 0, 0, 0], ["Mn", "4c", 0, 0.5276, 0.25], ["Se", "4c", 0, 0.9291, 0.25], ["Se", "8f", 0, 0.3706, 0.5515]], "relaxed_in": "r²SCAN+rVV10", "starting_structure": "a calculated one from the Open Quantum Materials Database"}, "ground_state": {"method": "r²SCAN+rVV10", "program": "our DFT code", "energy_above_hull_meV_per_atom": 26, "magnetic_order": "antiferromagnetic"}, "run_times": {"this_property": ["Our DFT code, r²SCAN+rVV10 single point with Bader charges (24 atoms, 72 k-points, spin-polarised): 58 s on 16 vCPUs (AMD EPYC)."]}}